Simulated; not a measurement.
{"series": "Al(Me-amd)Cl2* (Me-amd is N,N'-dimethylacetamidinate, C4H9N2), on the clean faces of conductors", "what_changes": "the face", "about": "These values are gathered from the members' own records, and the series may have further members that aren't given here. A pair of members is compared in the methods that have both. The methods disagree on it if two put it in opposite orders, each by more than any stated margin, and it's otherwise too close to tell if one is within that margin. Signs are counted likewise. A percentage is null where the mean size is within the margin. Agreement between methods doesn't show that they're right.", "quantities": [{"quantity": "the energy of Al(Me-amd)Cl2(g) → Al(Me-amd)Cl2*, in eV", "methods_and_checks": ["Plane-wave PAW DFT. rev-vdW-DF2 made the structures and vibrations, from starts that learned potentials proposed, and r²SCAN+rVV10, optB88-vdW and RPBE are single points on those structures. optB88-vdW is close kin to rev-vdW-DF2, so their agreement shows little, and RPBE has no dispersion, so it binds large fragments too weakly. A star marks what is adsorbed. Each fragment is alone in its cell on a clean face, where a film that grows is crowded and rough. Energies are electronic, with no zero-point energy unless they say so. Against 9 binding energies of H, O and small molecules on Ru, Rh and Ir, derived from measurements, the mean absolute error was 0.33 eV (29% of the mean size) in rev-vdW-DF2, 0.49 (43%) in r²SCAN+rVV10, 0.33 (29%) in optB88-vdW and 0.29 (25%) in RPBE. In rev-vdW-DF2, all of them were too strong. RPBE's error is mostly that of NH₃ and two alkanes, which it binds too weakly or not at all. In rev-vdW-DF2, 7 differences between them of over 0.2 eV (0.61 on average) were 25% off, and 100% had the right sign. So rev-vdW-DF2 missed our pass mark (0.2 eV and 25%, with differences under 50% off and 85% right in sign). Trends between faces are barely tested. No measured case had a halogen, a precursor or a large ligand, or was on Mo or a compound. In all 26 whole reactions that were checked against tabulated enthalpies (of metal halides, carbonyls and RuO₄), all four methods put the way from the gaseous precursor to the film too far uphill, by a mean 1.6 to 1.9 eV a molecule (47% to 57% of the mean size). Their spread doesn't show this error, and how it's shared among the steps is unknown."], "members": [{"member": "Al₃Sc(111)", "note": "It has a pose 0.14 eV lower in rev-vdW-DF2 that counts as broken, though its Al–Cl distance is only 3.10 Å, so its energy depends on where a bond is taken to end. In DFT 1 of its 5 starts didn't stay whole, and the lowest of those became Al(Me-amd)Cl* + Cl*, so this minimum may be a high and short-lived one, whose energy is no guide to how strongly the face binds it.", "rev-vdW-DF2": -1.46, "r²SCAN+rVV10": -1.46, "optB88-vdW": -1.58, "RPBE": 0.05}, {"member": "CoAl(110)", "rev-vdW-DF2": -2.03, "r²SCAN+rVV10": -2.35, "optB88-vdW": -2.01, "RPBE": 0.03}, {"member": "IrAl(110)", "rev-vdW-DF2": -2.12, "r²SCAN+rVV10": -2.37, "optB88-vdW": -2.15, "RPBE": -0.21}, {"member": "NiAl(100)", "rev-vdW-DF2": -3.5, "r²SCAN+rVV10": -3.74, "optB88-vdW": -3.62, "RPBE": -1.51}, {"member": "NiAl(110)", "rev-vdW-DF2": -1.55, "r²SCAN+rVV10": -1.66, "optB88-vdW": -1.66, "RPBE": 0.12}, {"member": "Ni₂Al₃(10-11)", "rev-vdW-DF2": -2.71, "r²SCAN+rVV10": -2.88, "optB88-vdW": -2.84, "RPBE": -0.77}, {"member": "RhAl(110)", "rev-vdW-DF2": -1.82, "r²SCAN+rVV10": -2.07, "optB88-vdW": -1.86, "RPBE": 0.09}, {"member": "RuAl(100)", "rev-vdW-DF2": -2.37, "r²SCAN+rVV10": -2.46, "optB88-vdW": -2.45, "RPBE": -0.85}, {"member": "RuAl(110)", "rev-vdW-DF2": -2.18, "r²SCAN+rVV10": -2.48, "optB88-vdW": -2.15, "RPBE": -0.14}, {"member": "η₂-CuAl(001)", "rev-vdW-DF2": -2.06, "r²SCAN+rVV10": -2.19, "optB88-vdW": -2.18, "RPBE": -0.59}, {"member": "θ-CuAl₂(001)", "rev-vdW-DF2": -1.9, "r²SCAN+rVV10": -2.0, "optB88-vdW": -2.03, "RPBE": -0.13}, {"member": "θ-CuAl₂(101)", "note": "In DFT 2 of its 5 starts didn't stay whole, and the lowest of those became Al(Me-amd)Cl* + Cl*, so this minimum may be a high and short-lived one, whose energy is no guide to how strongly the face binds it.", "rev-vdW-DF2": -1.53, "r²SCAN+rVV10": -1.8, "optB88-vdW": -1.61, "RPBE": -0.08}], "agreement": {"margin": 0.05, "all methods but RPBE": {"on_each_member's_sign": {"agree": 12, "disagree": 0}, "on_each_pair's_order": {"agree": 56, "disagree": 2, "too_close_to_tell": 8}}, "all methods": {"on_each_member's_sign": {"agree": 8, "disagree": 2, "too_close_to_tell": 2}, "on_each_pair's_order": {"agree": 47, "disagree": 10, "too_close_to_tell": 9}}, "r²SCAN+rVV10 against rev-vdW-DF2": {"on_each_member's_sign": {"agree": 12, "disagree": 0}, "on_each_pair's_order": {"agree": 61, "disagree": 1, "too_close_to_tell": 4}, "mean_difference": -0.186, "mean_absolute_difference_as_percent_of_the_mean_size": 8.8, "mean_absolute_difference_in_changes_between_members_as_percent_of_their_mean_size": 18.7}, "optB88-vdW against rev-vdW-DF2": {"on_each_member's_sign": {"agree": 12, "disagree": 0}, "on_each_pair's_order": {"agree": 59, "disagree": 0, "too_close_to_tell": 7}, "mean_difference": -0.0758, "mean_absolute_difference_as_percent_of_the_mean_size": 4.0, "mean_absolute_difference_in_changes_between_members_as_percent_of_their_mean_size": 10.4}, "RPBE against rev-vdW-DF2": {"on_each_member's_sign": {"agree": 8, "disagree": 2, "too_close_to_tell": 2}, "on_each_pair's_order": {"agree": 51, "disagree": 8, "too_close_to_tell": 7}, "mean_difference": 1.77, "mean_absolute_difference_as_percent_of_the_mean_size": 84.2, "mean_absolute_difference_in_changes_between_members_as_percent_of_their_mean_size": 44.0}}}]}